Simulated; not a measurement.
{"formula": "As2S3", "space_group": "P2_1/c", "property": "point defect", "of": {"defect": "Pr on As's site", "site": ["As", "4e", 0.0992, 0.3075, 0.2342]}, "method": {"name": "HSE06 supercell at one k-point, with the atoms held where r²SCAN+rVV10 left them after a search in PBEsol, and corrected for its size, with the 4f electrons of Pr held in the core, as many as Pr³⁺ has", "program": "VASP 6.6.1, with our DFT code for the band gap and the permittivities, and pydefect 0.10.1 for the correction", "known_error": "This sort of defect wasn't checked systematically, but donors' levels deeper than 0.1 eV were 0.3 eV from measured ones on average, and anion vacancies' 0.5 eV; any level at which the 4f shell of Pr gains or loses an electron is missing, and so is any charge that needs one."}, "notes": ["Charges from +2 to −2 were calculated, in a supercell of 60 atoms whose images lie 9.6 Å apart. There, at one mean-value k-point, away from Γ, VASP relaxed 16 defect structures with PBEsol, and then, with r²SCAN+rVV10, the best at each charge that the defect held. A relaxation stops, often at its first step in the second functional, once it is predicted to gain under 4 meV more in the first or 8 meV in the second, and that gain is counted. One that runs out of steps may have up to 50 meV left. The size correction (after Kumagai and Oba) uses a static permittivity of 5.7 to 12.7 by axis. Of two sites it is on the one that is lowest at a charge of 0, by 0.13 eV in PBEsol. Its other charges were started only there, and on another site its levels may differ.", "VASP then ran HSE06 on six of the defect's structures and on the perfect cell, with the atoms held. Those are the states that were stable in r²SCAN or might become so, and the hybrid hasn't tested any other charge. The valence-band top is the perfect cell's highest level, moved by r²SCAN's step from its k-point to the true top, and the gap of 2.7 eV is HSE06's by our DFT code.", "An electron that might trap itself beside it wasn't sought. This Pr has no valence electron left to give once the defect's charge is 0, so at +2 the further holes are on the host's atoms, some of which may have formed a new bond. Only the nearest neighbours are listed, so longer bonds may be left out.", "The remaining notes are on the crystal's structure and ground state.", "The gap in r²SCAN+rVV10 is typically 20 to 30% too narrow, by our tests."], "caution": "Some of these results are doubtful; see the notes after them.", "structure": {"cell": {"a": 4.28, "b": 9.634, "c": 12.196, "beta": 110.07}, "sites": [["As", "4e", 0.0992, 0.3075, 0.2342], ["As", "4e", 0.3762, 0.179, 0.0129], ["S", "4e", 0.0569, 0.7061, 0.1224], ["S", "4e", 0.1672, 0.1028, 0.1517], ["S", "4e", 0.3865, 0.6222, 0.9007]], "relaxed_in": "r²SCAN+rVV10", "starting_structure": "a measured one from the Crystallography Open Database"}, "values": {"host_band_gap_eV": 2.72, "stable_charges": [2, 0, -1, -2], "transition_levels": [{"charges": "+2/0", "above_valence_band_eV": 0.85, "below_conduction_band_eV": 1.87}, {"charges": "0/-1", "above_valence_band_eV": 2.42, "below_conduction_band_eV": 0.3}, {"charges": "-1/-2", "above_valence_band_eV": 2.55, "below_conduction_band_eV": 0.17}]}, "ground_state": {"method": "r²SCAN+rVV10", "program": "our DFT code", "energy_above_hull_meV_per_atom": 0, "magnetic_order": "none"}, "notes_on_the_results": {"notes": ["As the Fermi level rises through the gap, the defect's charge goes from +2 to 0, then −1, then −2. (+2/0) lies 0.85 eV above the valence-band top and 1.87 eV below the conduction-band bottom. It takes more than one electron at once (negative U), and there the charge +1 lies 0.59 eV higher. (0/−1) lies 2.42 eV above the valence-band top and 0.30 eV below the conduction-band bottom. (−1/−2) lies 2.55 eV above the valence-band top and 0.17 eV below the conduction-band bottom.", "Counting from the valence-band top, the study from r²SCAN+rVV10's energies, in the same gap, has (+2/0) at 0.73 eV; (0/−1) at 2.27 eV; (−1/−2) at 2.45 eV. Not all of that study's levels are settled.", "At a charge of 0, it has 7 S at 2.74 to 3.31 Å and 1 As at 3.23 Å, where As had 3 S at 2.27 to 2.29 Å and 1 As at 3.20 Å, and lies 0.8 Å off the site. At a charge of −1, with one unpaired electron and 52% of the atoms' spin on one As, it has 7 S at 2.78 to 3.26 Å and 1 As at 3.17 Å, where As had 3 S at 2.27 to 2.29 Å and 1 As at 3.20 Å, and lies 0.8 Å off the site. At a charge of −2, it has 7 S at 2.80 to 3.23 Å and 1 As at 3.13 Å, where As had 3 S at 2.27 to 2.29 Å and 1 As at 3.20 Å, and lies 0.8 Å off the site. At a charge of +2, it has 8 S at 2.80 to 3.20 Å and 1 As at 3.12 Å, where As had 3 S at 2.27 to 2.29 Å and 1 As at 3.20 Å, and lies 1.2 Å off the site, and one S atom has moved 1.0 Å off its site.", "The 4f electrons of Pr are held in the core, so any band edge, level or trapping that they would bring is left out. That near the conduction-band bottom, and at so high a charge, (−1/−2) may not lie in the gap at all, given the error of the correction for the cell's size.", "The charge −1 is stable by only 0.06 eV, which is within this method's error, so it may not be stable at all. HSE06 often makes so wide a gap too narrow, by a few tenths of an eV or, in the widest, by over 2 eV, so levels may lie further from one edge or both than is given, and one just inside the true gap may be missed."]}, "run_times": {"this_property": ["Our DFT code, r²SCAN single point (20 atoms, 20 k-points): 9 s on 4 vCPUs (AMD EPYC).", "Our DFT code, r²SCAN single point (20 atoms, 84 k-points): 10 s on 16 vCPUs (AMD EPYC).", "Our DFT code, r²SCAN single point with band energies, 4 runs (20 atoms): from 6 s (20 k-points, bands at 37 k-points) to 14 s (20 k-points, bands at 72 k-points) on 16 vCPUs (AMD EPYC), summing to 38 s.", "Our DFT code, HSE06 single point with band energies (20 atoms, 24 k-points, bands at 1 k-point): 3.0 min on 16 vCPUs (AMD EPYC).", "Our DFT code, r²SCAN DFPT Γ-point phonons, permittivity and Born charges with their ground state (20 atoms, 45 k-points, 45-point k-mesh for the density and further k-points of its own for the field's response): 2.1 min on 16 vCPUs (AMD EPYC).", "pydefect, finite-size charge corrections, 27 runs: 2 to 7 s each on 4 vCPUs, summing to 84 s.", "Its runs, timed or not, include those on the perfect crystal, and the semilocal search for the defect's structures."]}}